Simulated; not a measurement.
{"formula": "K3AuO", "space_group": "Pm-3m", "property": "electric field gradients and quadrupole couplings", "method": {"name": "r²SCAN+rVV10", "program": "dft", "known_error": "In our tests on 74 crystals, 83 quadrupole couplings of various elements lay typically 10% from the measured ones, and within 25% four times in five, though small ones can be far off."}, "notes": ["The gradients are for atoms at rest. Vzz is the tensor's principal value of largest size. A coupling is the size of eQVzz/h, for the isotope's tabulated quadrupole moment Q (Stone, IAEA, INDC(NDS)-0833, 2021).", "Spin–orbit coupling is left out, which can move the gradients at and beside Au. In our tests it moved some heavy elements' by next to nothing, and Bi's in Bi₂Se₃ by over half."], "caution": "The crystal's structure or ground state is in some doubt; see the notes after the results.", "structure": {"cell": {"a": 5.177}, "sites": [["K", "3c", 0, 0.5, 0.5], ["Au", "1a", 0, 0, 0], ["O", "1b", 0.5, 0.5, 0.5]], "relaxed_in": "r²SCAN+rVV10", "starting_structure": "a measured one from the Crystallography Open Database"}, "values": {"sites": {"K": {"Vzz_1e21_V_per_m2": -9.04, "asymmetry": 0.0, "Vzz_axis": "along ⟨100⟩ (towards a neighbouring O)", "isotope": "39K", "quadrupole_coupling_size_MHz": 13.2, "highest_NQR_line_MHz": 6.59}, "Au": {"Vzz_1e21_V_per_m2": 0.0}, "O": {"Vzz_1e21_V_per_m2": 0.0}}}, "ground_state": {"method": "r²SCAN+rVV10", "program": "dft", "energy_above_hull_meV_per_atom": 31, "magnetic_order": "none"}, "notes_on_the_results": {"notes": ["Among the atoms of K, Vzz lies along 3 different directions.", "The remaining notes are on the crystal's structure and ground state.", "Learned potentials relaxed some other structures of this formula and put them higher, and DFT didn't calculate them, so one may still be lower.", "In our tests on compounds of Rh, Ir, Pd, Pt or Au with oxygen or a halogen, so narrow a gap in r²SCAN+rVV10 was typically 45 to 65% narrower than HSE06's, which may itself be too wide."]}, "run_times": {"this_property": ["r²SCAN+rVV10 single point with electric field gradients (5 atoms, 7×7×7 k-mesh): 6 s on 4 vCPUs (AMD EPYC)."]}}